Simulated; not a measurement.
{"formula": "Ni4O(PO4)2", "space_group": "P2_1/c", "property": "electric field gradients and quadrupole couplings", "method": {"name": "r²SCAN+U (U = 2.4 eV on Ni)", "program": "our DFT code", "known_error": "In our tests on 74 crystals, none a known magnet or with a U, 83 quadrupole couplings lay typically 10% from the measured ones, but small ones can be far off, and in four salts with nearly degenerate d orbitals Fe's Mössbauer splittings were mostly 1.6 to 3 times too large."}, "notes": ["The gradients are for atoms at rest. Vzz is the tensor's principal value of largest size. A coupling is the size of eQVzz/h, for the isotope's tabulated quadrupole moment Q (Stone, IAEA, INDC(NDS)-0833, 2021). A site's number counts its element's sites in the structure's order.", "The gradient at Ni1, Ni2, Ni3 and Ni4 is less sure than the known error says. In our repeats of gradients over 0.3 × 10²¹ V/m² that passed our other checks, our DFT code's and VASP's sizes differed by over a quarter at 17 of 48 sites of Ni and 12 of 44 of Ir, against 4% of all others.", "The gradients are those of the magnetic state, whose order, uneven filling of the orbitals or slight distortion can give a site a gradient or an asymmetry that the structure's symmetry forbids. Where it makes a site's atoms differ, the largest is given. An NQR line leaves out the hyperfine field of that order, which would split it.", "The remaining notes are on the crystal's structure and ground state.", "In our tests on oxides of divalent Mn or Ni, the gap in r²SCAN with a U was mostly too narrow, by up to 1.8 eV.", "r²SCAN+U can choose the wrong magnetic order, or give one to a crystal that really has none."], "caution": "Some of these results are doubtful; see the notes after them.", "structure": {"cell": {"a": 6.451, "b": 11.007, "c": 9.197, "beta": 106.3}, "sites": [["Ni", "4e", 0.0476, 0.1331, 0.3174], ["Ni", "4e", 0.2692, 0.1209, 0.7518], ["Ni", "4e", 0.3182, 0.6001, 0.4614], ["Ni", "4e", 0.4368, 0.5903, 0.115], ["P", "4e", 0.2081, 0.1711, 0.0776], ["P", "4e", 0.2565, 0.6315, 0.8148], ["O", "4e", 0.0065, 0.103, 0.086], ["O", "4e", 0.0304, 0.6759, 0.7323], ["O", "4e", 0.1694, 0.1962, 0.526], ["O", "4e", 0.2432, 0.5597, 0.234], ["O", "4e", 0.2576, 0.5096, 0.9034], ["O", "4e", 0.3382, 0.1895, 0.248], ["O", "4e", 0.3384, 0.0951, 0.9902], ["O", "4e", 0.3643, 0.718, 0.9472], ["O", "4e", 0.3931, 0.6111, 0.7038]], "relaxed_in": "r²SCAN+U (U = 2.4 eV on Ni)", "starting_structure": "a calculated one from the Materials Project"}, "values": {"sites": {"Ni1": {"Vzz_1e21_V_per_m2": 4.1, "asymmetry": 0.31, "isotope": "61Ni", "quadrupole_coupling_size_MHz": 16.1, "highest_NQR_line_MHz": 8.16}, "Ni2": {"Vzz_1e21_V_per_m2": -4.69, "asymmetry": 0.74, "isotope": "61Ni", "quadrupole_coupling_size_MHz": 18.4, "highest_NQR_line_MHz": 9.99}, "Ni3": {"Vzz_1e21_V_per_m2": -1.77, "asymmetry": 0.3, "isotope": "61Ni", "quadrupole_coupling_size_MHz": 6.93, "highest_NQR_line_MHz": 3.52}, "Ni4": {"Vzz_1e21_V_per_m2": 5.12, "asymmetry": 0.29, "isotope": "61Ni", "quadrupole_coupling_size_MHz": 20.0, "highest_NQR_line_MHz": 10.2}, "P1": {"Vzz_1e21_V_per_m2": 2.33, "asymmetry": 0.6}, "P2": {"Vzz_1e21_V_per_m2": 1.84, "asymmetry": 0.43}, "O1": {"Vzz_1e21_V_per_m2": 9.33, "asymmetry": 0.45, "Vzz_axis": "towards a neighbouring P", "isotope": "17O", "quadrupole_coupling_size_MHz": 5.78, "highest_NQR_line_MHz": 1.67}, "O2": {"Vzz_1e21_V_per_m2": 8.96, "asymmetry": 0.81, "Vzz_axis": "towards a neighbouring P", "isotope": "17O", "quadrupole_coupling_size_MHz": 5.54, "highest_NQR_line_MHz": 1.51}, "O3": {"Vzz_1e21_V_per_m2": 8.76, "asymmetry": 0.84, "Vzz_axis": "towards a neighbouring P", "isotope": "17O", "quadrupole_coupling_size_MHz": 5.42, "highest_NQR_line_MHz": 1.47}, "O4": {"Vzz_1e21_V_per_m2": -2.36, "asymmetry": 0.47, "Vzz_axis": "at 73° to its shortest bond (to Ni)", "isotope": "17O", "quadrupole_coupling_size_MHz": 1.46, "highest_NQR_line_MHz": 0.421}, "O5": {"Vzz_1e21_V_per_m2": 6.97, "asymmetry": 0.85, "Vzz_axis": "towards a neighbouring P", "isotope": "17O", "quadrupole_coupling_size_MHz": 4.32, "highest_NQR_line_MHz": 1.17}, "O6": {"Vzz_1e21_V_per_m2": 7.81, "asymmetry": 0.78, "Vzz_axis": "towards a neighbouring P", "isotope": "17O", "quadrupole_coupling_size_MHz": 4.83, "highest_NQR_line_MHz": 1.33}, "O7": {"Vzz_1e21_V_per_m2": 9.41, "asymmetry": 0.2, "Vzz_axis": "towards a neighbouring P", "isotope": "17O", "quadrupole_coupling_size_MHz": 5.83, "highest_NQR_line_MHz": 1.73}, "O8": {"Vzz_1e21_V_per_m2": -8.22, "asymmetry": 0.92, "Vzz_axis": "at 83° to its shortest bond (to P)", "isotope": "17O", "quadrupole_coupling_size_MHz": 5.09, "highest_NQR_line_MHz": 1.36}, "O9": {"Vzz_1e21_V_per_m2": 9.1, "asymmetry": 0.61, "Vzz_axis": "towards a neighbouring P", "isotope": "17O", "quadrupole_coupling_size_MHz": 5.63, "highest_NQR_line_MHz": 1.59}}}, "ground_state": {"method": "r²SCAN+U", "program": "our DFT code", "energy_above_hull_meV_per_atom": 38, "magnetic_order": "ferrimagnetic", "kind_of_order_is_decided_in_this_method": false}, "notes_on_the_results": {"notes": ["By Löwdin's projections, O1's p orbital along the axis of Vzz holds 1.58 electrons, and the two across it 1.80 each on average; O7's p orbital along the axis of Vzz holds 1.57 electrons, and the two across it 1.80 each on average; O9's p orbital along the axis of Vzz holds 1.58 electrons, and the two across it 1.80 each on average. These counts move charge from anions to cations, so they compare only between sites with like neighbours, and to about 0.03 electron. In our tests such counts followed large changes of a gradient, but not always those of about 10%.", "Where the asymmetry is near 1, Vzz's sign and axis say little.", "The remaining notes are on the crystal's structure and ground state.", "The magnetic order is undecided, since the lowest states are too close to rank with confidence.", "The gap depends on the order: in r²SCAN+U and on the same k-points, another state, with opposed spins and no net moment, has a gap that is 0.12 eV wider.", "The electrons with a U may settle in several states, and this is the lowest that a search found in this cell."]}, "run_times": {"this_property": ["Our DFT code, r²SCAN+U single point with electric field gradients (60 atoms, 72 k-points, spin-polarised): 4.2 min on 16 vCPUs (AMD EPYC).", "Our DFT code, r²SCAN+U single point (60 atoms, 72 k-points, spin-polarised): 8.3 min on 16 vCPUs (Intel Xeon).", "Together these used 3.3 vCPU-hours."]}}